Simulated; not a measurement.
{"formula": "Li8Hg2In", "space_group": "R-3m", "property": "orbital make-up of the electronic states", "method": {"name": "r²SCAN, with Löwdin's projections of the states", "program": "our DFT code", "known_error": "In our tests on 61 crystals, our DFT code and VASP agreed within 0.05 eV on a centre and 1 point on a share nine times in ten, but another choice of orbitals often changes a share by 10 to 60% of itself, and typically moves a centre by 0.1 eV, or by 0.3 for an early metal's d and 0.7 for a metal's p."}, "notes": ["Our DFT code projects the states on free atoms' orbitals, made orthogonal by Löwdin's method, and our own script averages over energy, so counts and shares are approximate.", "A shell's centre is the mean energy of the middle 80% of its filled states, over all its element's atoms, and its marks are the means around their 10% and 90% points. Its count includes its share of the bonds, so a formally empty shell has one too.", "Energies are from the Fermi level, and states are counted down to −17 eV. A shell may have gaps between its marks, so its centre is a mean and needn't be a level. Weight in a distant band can pull a mark far out, and the centre too.", "Densities of states are of both spins, and are converged to about 5%, except beside narrow peaks and in dips. Those at the Fermi level are averaged over about 0.1 eV, so beside a steep edge they take in its tail.", "These states are calculated without spin–orbit coupling, which would split Hg 5d and In 5p."], "caution": "Some of these results are doubtful; see the notes after them.", "structure": {"cell": {"a": 4.624, "c": 31.665}, "sites": [["Li", "6c", 0, 0, 0.0913], ["Li", "6c", 0, 0, 0.1832], ["Li", "6c", 0, 0, 0.2763], ["Li", "6c", 0, 0, 0.3656], ["Hg", "6c", 0, 0, 0.4528], ["In", "3a", 0, 0, 0]], "relaxed_in": "r²SCAN", "starting_structure": "a calculated one from the Open Quantum Materials Database"}, "values": {"filled_shells": {"Hg 5d": {"electrons_per_atom": 10.0, "centre_eV": -7.52, "lower_mark_eV": -7.9, "upper_mark_eV": -7.2}, "In 5s": {"electrons_per_atom": 1.5, "centre_eV": -5.25, "lower_mark_eV": -6.2, "upper_mark_eV": -2.3}, "In 5p": {"electrons_per_atom": 3.2, "centre_eV": -1.21, "lower_mark_eV": -2.4, "upper_mark_eV": -0.3}}, "states_at_the_fermi_level_per_eV_per_atom": 0.36, "mean_states_per_eV_per_atom_in_ranges_from_the_fermi_level": {"−1.5 to 0 eV": 0.36, "−0.3 to 0 eV": 0.39, "0 to 0.3 eV": 0.37, "0 to 1.5 eV": 0.29}, "shares_at_the_fermi_level_percent": {"In 5p": 26, "In 5s": 2, "the rest": 71}, "states_at_the_fermi_level_per_eV_per_atom_of_its_element": {"Hg 5d": 0.009, "In 5s": 0.074, "In 5p": 1.06}}, "ground_state": {"method": "r²SCAN", "program": "our DFT code", "energy_above_hull_meV_per_atom": 13, "magnetic_order": "none"}, "notes_on_the_results": {"notes": ["Within 1.5 eV of the Fermi level the density of states, per eV and atom and averaged over about 0.1 eV, is highest (0.40) at −0.30 eV. It stays above half of that from −2.33 to +1.43 eV, which reaches beyond those 1.5 eV. Within 1.5 eV of the Fermi level it is lowest (0.19) at the upper end of that range.", "The rest of the states lies in shells that aren't named, such as most elements' outer s, or in no orbital, as between the atoms. At the Fermi level it is so large that the named shells are a poor description. Most metals' empty p shells aren't projected on, so their neighbours' counts and shares take in part of that weight."]}, "run_times": {"this_property": ["Our DFT code, r²SCAN single point with density of states (11 atoms, 9×9×9 k-mesh, 17×17×17 k-mesh for the density of states): 56 s on 16 vCPUs (Intel Xeon)."]}}